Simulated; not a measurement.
{"material": "amorphous Si₀.₈Hf₀.₂O₁.₂₂N₀.₅₂ on GaN", "family": "amorphous insulators on GaN and silicon carbide", "design": {"channel": "GaN", "host": "Si", "guest": "Hf", "share": 0.2, "nitrogen": 0.3}, "what": "one periodic stack of amorphous Si₀.₈Hf₀.₂O₁.₂₂N₀.₅₂ and GaN(0001), with two interfaces", "formula": "Ga120Hf9H18N146O60Si36", "method": "Quenched from the melt with the learned potential PET-MAD, and partly relaxed in r²SCAN with the channel's inner planes held. The barriers use this stack's line-up, HSE06 edges for the channel, and dielectric-dependent PBE0 edges for the vibrating glass. The channel is two mirrored halves, whose backs are capped with hydrogen and face each other across a gap.", "check_against_measurements": {"summary": "Barriers for holes were compared with 18 photoemission values from three groups, mostly of simple oxides on GaN. A change of insulator within one group's values was 0.63 eV off, against 1.03 eV for predicting no change, but among the metal oxides alone it was hardly better than predicting no change. Barriers for electrons failed the same check (1.6 eV off, no better than no change), and oxynitrides, the interface's own dipole and the other properties are unchecked.", "properties": {"barrier for holes": {"bar": "missed, with an error in a change of 0.63 eV, where 0.5 was allowed and predicting no change gives 1.03", "least_change_taken_as_resolved": "0.65 eV"}}, "failed": {"barrier for electrons": "an error in a change of 1.63 eV, against a bar of 0.50 and 1.60 for predicting no change"}}, "known_limit": "Against 12 measured cases on GaN and SiC, ten of this method's conduction edges were within about 0.8 eV, as often high as low. MgO's was about 3 eV too low, and that of an oxide of Al and Ti 1.5 eV too high. So a change in the barrier for electrons between insulators was no better than predicting none.", "caveats": ["By our own rule, a cell is partly crystallised if its cations' strongest Bragg peak is over half a perfect crystal's. Glassy ones have 0.15 to 0.4 of it, and some lie between.", "The hybrid's gaps of these glasses can miss those of real films by about 2 eV either way. Silica's is 9.9 eV against a measured 8.9 (Afanas'ev and Stesmans, 2000), and MgO's barriers on GaN are 2.3 eV for holes and 0.1 for electrons, against a measured 1.2 and 2.8 (Supardan and colleagues, 2019)."], "against_photoemission": "This very pair wasn't compared. In the check's SiO₂ on GaN, the barrier for holes is within 0.1 eV of the median of 2 series of measurements (whose values span 1.2 eV). Nitrogen moves the valence edge, and this design may miss by another amount.", "quench_ps": 13.8, "partly_crystallised": false, "strongest_bragg_peak_of_the_cations": 0.227, "barriers_ev": {"electrons": 2.632, "holes": 0.593}, "r2scan_gap_at_one_k_point_ev": 0.868, "largest_force_left_ev_angstrom": 0.085, "structure_from_learned_potential": {"lattice_angstrom": [[9.567, 5.524, 0.0], [-9.567, 5.524, 0.0], [0.0, 0.0, 46.612]], "sites_fractional": [["Ga", 0.9975, 0.5, 0.6039], ["Ga", 0.1683, 0.8501, 0.6016], ["Ga", 0.9908, 0.9924, 0.6042], ["Ga", 0.1597, 0.3314, 0.6019], ["Ga", 0.3308, 0.6707, 0.5996], ["Ga", 0.3115, 0.1422, 0.6035], ["Ga", 0.4955, 0.5015, 0.596], ["Ga", 0.6612, 0.8419, 0.5999], ["Ga", 0.4882, 0.0005, 0.6017], ["Ga", 0.6623, 0.3352, 0.6017], ["Ga", 0.8438, 0.6716, 0.6035], ["Ga", 0.8235, 0.1678, 0.6025], ["N", 0.1599, 0.6706, 0.59], ["N", 0.3351, 0.0006, 0.5836], ["N", 0.1562, 0.1633, 0.5894], ["N", 0.328, 0.4988, 0.5874], ["N", 0.4968, 0.8368, 0.5867], ["N", 0.4883, 0.3274, 0.5916], ["N", 0.6682, 0.6703, 0.5906], ["N", 0.8299, 0.0054, 0.5882], ["N", 0.6582, 0.1688, 0.5877], ["N", 0.8309, 0.5004, 0.5887], ["N", 0.9954, 0.8337, 0.5871], ["N", 0.9937, 0.3341, 0.5888], ["Ga", 0.1646, 0.6676, 0.5469], ["Ga", 0.334, 0.9998, 0.5441], ["Ga", 0.1649, 0.1654, 0.5471], ["Ga", 0.331, 0.4993, 0.5452], ["Ga", 0.4998, 0.8349, 0.5454], ["Ga", 0.4981, 0.3297, 0.5464], ["Ga", 0.6693, 0.669, 0.5461], ["Ga", 0.8344, 0.002, 0.5464], ["Ga", 0.6652, 0.1661, 0.5462], ["Ga", 0.8338, 0.5003, 0.5465], ["Ga", 0.0, 0.834, 0.546], ["Ga", 0.9985, 0.3333, 0.5466], ["N", 0.0, 0.5, 0.5325], ["N", 0.1667, 0.8333, 0.5325], ["N", 0.0, 0.0, 0.5325], ["N", 0.1667, 0.3333, 0.5325], ["N", 0.3333, 0.6667, 0.5325], ["N", 0.3333, 0.1667, 0.5325], ["N", 0.5, 0.5, 0.5325], ["N", 0.6667, 0.8333, 0.5325], ["N", 0.5, 0.0, 0.5325], ["N", 0.6667, 0.3333, 0.5325], ["N", 0.8333, 0.6667, 0.5325], ["N", 0.8333, 0.1667, 0.5325], ["Ga", 0.0, 0.5, 0.4905], ["Ga", 0.1667, 0.8333, 0.4905], ["Ga", 0.0, 0.0, 0.4905], ["Ga", 0.1667, 0.3333, 0.4905], ["Ga", 0.3333, 0.6667, 0.4905], ["Ga", 0.3333, 0.1667, 0.4905], ["Ga", 0.5, 0.5, 0.4905], ["Ga", 0.6667, 0.8333, 0.4905], ["Ga", 0.5, 0.0, 0.4905], ["Ga", 0.6667, 0.3333, 0.4905], ["Ga", 0.8333, 0.6667, 0.4905], ["Ga", 0.8333, 0.1667, 0.4905], ["N", 0.1667, 0.6667, 0.4768], ["N", 0.3333, 1.0, 0.4768], ["N", 0.1667, 0.1667, 0.4768], ["N", 0.3333, 0.5, 0.4768], ["N", 0.5, 0.8333, 0.4768], ["N", 0.5, 0.3333, 0.4768], ["N", 0.6667, 0.6667, 0.4768], ["N", 0.8333, 1.0, 0.4768], ["N", 0.6667, 0.1667, 0.4768], ["N", 0.8333, 0.5, 0.4768], ["N", 0.0, 0.8333, 0.4768], ["N", 1.0, 0.3333, 0.4768], ["Ga", 0.1667, 0.6667, 0.4348], ["Ga", 0.3333, 1.0, 0.4348], ["Ga", 0.1667, 0.1667, 0.4348], ["Ga", 0.3333, 0.5, 0.4348], ["Ga", 0.5, 0.8333, 0.4348], ["Ga", 0.5, 0.3333, 0.4348], ["Ga", 0.6667, 0.6667, 0.4348], ["Ga", 0.8333, 1.0, 0.4348], ["Ga", 0.6667, 0.1667, 0.4348], ["Ga", 0.8333, 0.5, 0.4348], ["Ga", 0.0, 0.8333, 0.4348], ["Ga", 1.0, 0.3333, 0.4348], ["N", 0.0, 0.5, 0.4211], ["N", 0.1667, 0.8333, 0.4211], ["N", 0.0, 0.0, 0.4211], ["N", 0.1667, 0.3333, 0.4211], ["N", 0.3333, 0.6667, 0.4211], ["N", 0.3333, 0.1667, 0.4211], ["N", 0.5, 0.5, 0.4211], ["N", 0.6667, 0.8333, 0.4211], ["N", 0.5, 0.0, 0.4211], ["N", 0.6667, 0.3333, 0.4211], ["N", 0.8333, 0.6667, 0.4211], ["N", 0.8333, 0.1667, 0.4211], ["Ga", 0.0, 0.5, 0.3791], ["Ga", 0.1667, 0.8333, 0.3791], ["Ga", 0.0, 0.0, 0.3791], ["Ga", 0.1667, 0.3333, 0.3791], ["Ga", 0.3333, 0.6667, 0.3791], ["Ga", 0.3333, 0.1667, 0.3791], ["Ga", 0.5, 0.5, 0.3791], ["Ga", 0.6667, 0.8333, 0.3791], ["Ga", 0.5, 0.0, 0.3791], ["Ga", 0.6667, 0.3333, 0.3791], ["Ga", 0.8333, 0.6667, 0.3791], ["Ga", 0.8333, 0.1667, 0.3791], ["N", 0.1667, 0.6667, 0.3653], ["N", 0.3333, 1.0, 0.3653], ["N", 0.1667, 0.1667, 0.3653], ["N", 0.3333, 0.5, 0.3653], ["N", 0.5, 0.8333, 0.3653], ["N", 0.5, 0.3333, 0.3653], ["N", 0.6667, 0.6667, 0.3653], ["N", 0.8333, 1.0, 0.3653], ["N", 0.6667, 0.1667, 0.3653], ["N", 0.8333, 0.5, 0.3653], ["N", 0.0, 0.8333, 0.3653], ["N", 1.0, 0.3333, 0.3653], ["H", 0.3333, 1.0, 0.3434], ["H", 0.1667, 0.1667, 0.3434], ["H", 0.3333, 0.5, 0.3434], ["H", 0.5, 0.8333, 0.3434], ["H", 0.6667, 0.6667, 0.3434], ["H", 0.6667, 0.1667, 0.3434], ["H", 0.8333, 0.5, 0.3434], ["H", 0.0, 0.8333, 0.3434], ["H", 1.0, 0.3333, 0.3434], ["Ga", 0.0042, 0.5015, 0.9968], ["Ga", 0.1787, 0.8349, 0.9976], ["Ga", 0.0036, 0.0003, 0.0023], ["Ga", 0.1725, 0.3379, 0.0014], ["Ga", 0.3396, 0.6652, 0.003], ["Ga", 0.3287, 0.1605, 0.999], ["Ga", 0.5024, 0.4944, 0.0019], ["Ga", 0.6678, 0.8288, 0.0007], ["Ga", 0.5057, 0.9998, 0.0043], ["Ga", 0.6683, 0.331, 0.0002], ["Ga", 0.8375, 0.6678, 0.9968], ["Ga", 0.8409, 0.1614, 0.9992], ["N", 0.1692, 0.6643, 0.0127], ["N", 0.3363, 0.9998, 0.0146], ["N", 0.1678, 0.1695, 0.0151], ["N", 0.3414, 0.5022, 0.0158], ["N", 0.5034, 0.8288, 0.0157], ["N", 0.4998, 0.3242, 0.0141], ["N", 0.672, 0.6616, 0.0138], ["N", 0.831, 0.9976, 0.0152], ["N", 0.6771, 0.1692, 0.013], ["N", 0.8382, 0.5021, 0.0115], ["N", 0.007, 0.8287, 0.0122], ["N", 0.0001, 0.334, 0.0127], ["Ga", 0.1662, 0.6666, 0.0552], ["Ga", 0.3325, 0.0001, 0.0559], ["Ga", 0.1673, 0.1673, 0.0562], ["Ga", 0.3346, 0.5003, 0.0569], ["Ga", 0.5008, 0.8321, 0.0569], ["Ga", 0.4994, 0.3312, 0.0557], ["Ga", 0.668, 0.6661, 0.0556], ["Ga", 0.8326, 0.0001, 0.0563], ["Ga", 0.6692, 0.168, 0.0557], ["Ga", 0.8347, 0.5014, 0.0547], ["Ga", 0.0008, 0.8317, 0.0549], ["Ga", 0.9996, 0.3336, 0.0552], ["N", 0.0, 0.5, 0.0694], ["N", 0.1667, 0.8333, 0.0694], ["N", 0.0, 0.0, 0.0694], ["N", 0.1667, 0.3333, 0.0694], ["N", 0.3333, 0.6667, 0.0694], ["N", 0.3333, 0.1667, 0.0694], ["N", 0.5, 0.5, 0.0694], ["N", 0.6667, 0.8333, 0.0694], ["N", 0.5, 0.0, 0.0694], ["N", 0.6667, 0.3333, 0.0694], ["N", 0.8333, 0.6667, 0.0694], ["N", 0.8333, 0.1667, 0.0694], ["Ga", 0.0, 0.5, 0.1114], ["Ga", 0.1667, 0.8333, 0.1114], ["Ga", 0.0, 0.0, 0.1114], ["Ga", 0.1667, 0.3333, 0.1114], ["Ga", 0.3333, 0.6667, 0.1114], ["Ga", 0.3333, 0.1667, 0.1114], ["Ga", 0.5, 0.5, 0.1114], ["Ga", 0.6667, 0.8333, 0.1114], ["Ga", 0.5, 0.0, 0.1114], ["Ga", 0.6667, 0.3333, 0.1114], ["Ga", 0.8333, 0.6667, 0.1114], ["Ga", 0.8333, 0.1667, 0.1114], ["N", 0.1667, 0.6667, 0.1252], ["N", 0.3333, 1.0, 0.1252], ["N", 0.1667, 0.1667, 0.1252], ["N", 0.3333, 0.5, 0.1252], ["N", 0.5, 0.8333, 0.1252], ["N", 0.5, 0.3333, 0.1252], ["N", 0.6667, 0.6667, 0.1252], ["N", 0.8333, 1.0, 0.1252], ["N", 0.6667, 0.1667, 0.1252], ["N", 0.8333, 0.5, 0.1252], ["N", 0.0, 0.8333, 0.1252], ["N", 1.0, 0.3333, 0.1252], ["Ga", 0.1667, 0.6667, 0.1672], ["Ga", 0.3333, 1.0, 0.1672], ["Ga", 0.1667, 0.1667, 0.1672], ["Ga", 0.3333, 0.5, 0.1672], ["Ga", 0.5, 0.8333, 0.1672], ["Ga", 0.5, 0.3333, 0.1672], ["Ga", 0.6667, 0.6667, 0.1672], ["Ga", 0.8333, 1.0, 0.1672], ["Ga", 0.6667, 0.1667, 0.1672], ["Ga", 0.8333, 0.5, 0.1672], ["Ga", 0.0, 0.8333, 0.1672], ["Ga", 1.0, 0.3333, 0.1672], ["N", 0.0, 0.5, 0.1809], ["N", 0.1667, 0.8333, 0.1809], ["N", 0.0, 0.0, 0.1809], ["N", 0.1667, 0.3333, 0.1809], ["N", 0.3333, 0.6667, 0.1809], ["N", 0.3333, 0.1667, 0.1809], ["N", 0.5, 0.5, 0.1809], ["N", 0.6667, 0.8333, 0.1809], ["N", 0.5, 0.0, 0.1809], ["N", 0.6667, 0.3333, 0.1809], ["N", 0.8333, 0.6667, 0.1809], ["N", 0.8333, 0.1667, 0.1809], ["Ga", 0.0, 0.5, 0.2229], ["Ga", 0.1667, 0.8333, 0.2229], ["Ga", 0.0, 0.0, 0.2229], ["Ga", 0.1667, 0.3333, 0.2229], ["Ga", 0.3333, 0.6667, 0.2229], ["Ga", 0.3333, 0.1667, 0.2229], ["Ga", 0.5, 0.5, 0.2229], ["Ga", 0.6667, 0.8333, 0.2229], ["Ga", 0.5, 0.0, 0.2229], ["Ga", 0.6667, 0.3333, 0.2229], ["Ga", 0.8333, 0.6667, 0.2229], ["Ga", 0.8333, 0.1667, 0.2229], ["N", 0.1667, 0.6667, 0.2366], ["N", 0.3333, 1.0, 0.2366], ["N", 0.1667, 0.1667, 0.2366], ["N", 0.3333, 0.5, 0.2366], ["N", 0.5, 0.8333, 0.2366], ["N", 0.5, 0.3333, 0.2366], ["N", 0.6667, 0.6667, 0.2366], ["N", 0.8333, 1.0, 0.2366], ["N", 0.6667, 0.1667, 0.2366], ["N", 0.8333, 0.5, 0.2366], ["N", 0.0, 0.8333, 0.2366], ["N", 1.0, 0.3333, 0.2366], ["H", 0.3333, 1.0, 0.2585], ["H", 0.1667, 0.1667, 0.2585], ["H", 0.3333, 0.5, 0.2585], ["H", 0.5, 0.8333, 0.2585], ["H", 0.6667, 0.6667, 0.2585], ["H", 0.6667, 0.1667, 0.2585], ["H", 0.8333, 0.5, 0.2585], ["H", 0.0, 0.8333, 0.2585], ["H", 1.0, 0.3333, 0.2585], ["N", 0.5873, 0.8173, 0.7322], ["O", 0.8369, 0.8591, 0.7449], ["O", 0.6348, 0.6108, 0.7153], ["O", 0.2275, 0.5078, 0.9136], ["Hf", 0.8466, 0.3274, 0.9346], ["O", 0.9657, 0.6972, 0.7554], ["O", 0.34, 0.0564, 0.9131], ["O", 0.1151, 0.2394, 0.8191], ["N", 0.9845, 0.4678, 0.6491], ["N", 0.2084, 0.3962, 0.9634], ["O", 0.8766, 0.1701, 0.9541], ["Si", 0.7484, 0.1683, 0.7657], ["Si", 0.3132, 0.8039, 0.7913], ["O", 0.4925, 0.4512, 0.9634], ["Si", 0.2821, 0.1439, 0.7113], ["N", 0.3139, 0.0634, 0.6856], ["Hf", 0.6408, 0.4729, 0.9359], ["Si", 0.0963, 0.4035, 0.6646], ["N", 0.8338, 0.0904, 0.8366], ["Si", 0.2248, 0.3853, 0.835], ["O", 0.469, 0.8315, 0.7831], ["Si", 0.301, 0.9664, 0.6579], ["O", 0.8239, 0.2619, 0.7942], ["O", 0.2753, 0.5002, 0.81], ["Si", 0.2263, 0.9903, 0.9396], ["O", 0.213, 0.5422, 0.681], ["O", 0.5956, 0.0824, 0.8209], ["O", 0.791, 0.3244, 0.6904], ["N", 0.6129, 0.4003, 0.8607], ["O", 0.0624, 0.7636, 0.8154], ["O", 0.7927, 0.5843, 0.8178], ["O", 0.781, 0.8611, 0.6906], ["O", 0.1492, 0.3373, 0.6409], ["O", 0.0421, 0.0469, 0.8542], ["N", 0.9597, 0.9763, 0.9646], ["N", 0.0267, 0.5099, 0.9526], ["O", 0.3511, 0.1276, 0.7412], ["Si", 0.1918, 0.5212, 0.9474], ["Si", 0.9823, 0.0819, 0.8259], ["O", 0.4592, 0.8938, 0.9173], ["O", 0.6551, 0.2016, 0.9029], ["Si", 0.521, 0.8929, 0.7103], ["N", 0.3408, 0.3357, 0.7112], ["O", 0.4309, 0.939, 0.7291], ["Hf", 0.1341, 0.7486, 0.8518], ["N", 0.459, 0.0109, 0.8691], ["O", 0.5661, 0.857, 0.8437], ["O", 0.7452, 0.0231, 0.772], ["N", 0.213, 0.9931, 0.6309], ["Si", 0.3356, 0.0508, 0.8785], ["Si", 0.7174, 0.3493, 0.8798], ["O", 0.3304, 0.6821, 0.9587], ["O", 0.6928, 0.3456, 0.9596], ["O", 0.1473, 0.3826, 0.7601], ["O", 0.7824, 0.8394, 0.8616], ["Si", 0.8194, 0.8352, 0.948], ["Si", 0.713, 0.784, 0.7205], ["Si", 0.9113, 0.3338, 0.7122], ["Hf", 0.2971, 0.3086, 0.9378], ["Si", 0.7647, 0.1935, 0.826], ["Hf", 0.9606, 0.9066, 0.8842], ["Si", 0.2484, 0.5228, 0.777], ["N", 0.7727, 0.17, 0.6423], ["O", 0.6695, 0.7961, 0.9623], ["N", 0.2353, 0.8557, 0.9565], ["Hf", 0.149, 0.2875, 0.724], ["N", 0.91, 0.6224, 0.6958], ["N", 0.8534, 0.936, 0.9173], ["O", 0.7033, 0.38, 0.6431], ["O", 0.9468, 0.7169, 0.8804], ["Hf", 0.7234, 0.5404, 0.6733], ["O", 0.9072, 0.6581, 0.6418], ["O", 0.6935, 0.006, 0.8867], ["N", 0.9308, 0.9515, 0.799], ["O", 0.6552, 0.8912, 0.6426], ["N", 0.4671, 0.9927, 0.6432], ["Hf", 0.9129, 0.7446, 0.7929], ["Si", 0.5118, 0.4321, 0.7199], ["Si", 0.565, 0.0242, 0.8965], ["O", 0.8483, 0.2223, 0.7379], ["O", 0.3505, 0.1913, 0.8664], ["Si", 0.4249, 0.0442, 0.7523], ["O", 0.4016, 0.5874, 0.7613], ["Si", 0.2988, 0.6946, 0.6659], ["N", 0.4675, 0.3966, 0.908], ["O", 0.1021, 0.6119, 0.8865], ["N", 0.8244, 0.6747, 0.9497], ["O", 0.3177, 0.94, 0.777], ["Si", 0.1065, 0.4648, 0.889], ["O", 0.1206, 0.1003, 0.7209], ["O", 0.9992, 0.4896, 0.7266], ["O", 0.5184, 0.9715, 0.9666], ["O", 0.7741, 0.4486, 0.7487], ["O", 0.6177, 0.3468, 0.8002], ["N", 0.3178, 0.8219, 0.8277], ["Si", 0.9149, 0.5738, 0.732], ["O", 0.8978, 0.9085, 0.6382], ["Si", 0.7586, 0.8344, 0.6565], ["N", 0.8002, 0.463, 0.9083], ["Si", 0.526, 0.7462, 0.7655], ["O", 0.0781, 0.8886, 0.9216], ["Si", 0.8091, 0.3259, 0.6558], ["O", 0.9622, 0.3384, 0.9012], ["N", 0.2789, 0.1375, 0.9597], ["Si", 0.482, 0.9407, 0.8382], ["Si", 0.0147, 0.6478, 0.6651], ["O", 0.637, 0.0182, 0.6903], ["N", 0.5958, 0.1722, 0.7598], ["O", 0.5875, 0.3854, 0.6964], ["O", 0.6618, 0.7628, 0.7834], ["Hf", 0.9798, 0.6651, 0.9199], ["Si", 0.4494, 0.3591, 0.8724], ["O", 0.101, 0.1824, 0.9212], ["Si", 0.7027, 0.4247, 0.829], ["N", 0.7862, 0.3368, 0.8463], ["Si", 0.8025, 0.9165, 0.7752], ["O", 0.5275, 0.3971, 0.7531], ["O", 0.142, 0.4274, 0.8583], ["Si", 0.6292, 0.3431, 0.7654], ["O", 0.2072, 0.6475, 0.7785], ["N", 0.1913, 0.7673, 0.6627], ["O", 0.669, 0.6647, 0.653], ["O", 0.3589, 0.668, 0.6371], ["N", 0.0187, 0.297, 0.6933], ["O", 0.184, 0.9272, 0.8686], ["Si", 0.9565, 0.0819, 0.9383], ["O", 0.3656, 0.4118, 0.8515], ["Si", 0.6255, 0.0223, 0.6554], ["Si", 0.7222, 0.942, 0.8573], ["Si", 0.3883, 0.8542, 0.9491], ["O", 0.4239, 0.7773, 0.6878]]}, "structure_after_r2scan": {"lattice_angstrom": [[9.567, 5.524, 0.0], [-9.567, 5.524, 0.0], [0.0, 0.0, 46.612]], "sites_fractional": [["Ga", 0.9989, 0.5001, 0.6044], ["Ga", 0.1708, 0.851, 0.6018], ["Ga", 0.9951, 0.992, 0.605], ["Ga", 0.1611, 0.3317, 0.6019], ["Ga", 0.3326, 0.6712, 0.5999], ["Ga", 0.3118, 0.1403, 0.604], ["Ga", 0.4968, 0.5022, 0.5971], ["Ga", 0.6633, 0.842, 0.6005], ["Ga", 0.4901, 0.0008, 0.602], ["Ga", 0.6639, 0.3348, 0.6022], ["Ga", 0.8449, 0.6712, 0.6037], ["Ga", 0.8251, 0.1673, 0.6028], ["N", 0.1616, 0.6707, 0.5901], ["N", 0.338, 0.0014, 0.5834], ["N", 0.1582, 0.1638, 0.5894], ["N", 0.3296, 0.4993, 0.5875], ["N", 0.4991, 0.837, 0.5869], ["N", 0.49, 0.3279, 0.5918], ["N", 0.6696, 0.6705, 0.5904], ["N", 0.8324, 0.0053, 0.5885], ["N", 0.6603, 0.169, 0.5878], ["N", 0.8321, 0.4999, 0.5888], ["N", 0.9966, 0.8331, 0.5871], ["N", 0.9947, 0.3342, 0.5888], ["Ga", 0.1647, 0.6677, 0.5472], ["Ga", 0.3344, 0.9999, 0.5442], ["Ga", 0.1649, 0.1652, 0.5473], ["Ga", 0.3313, 0.4994, 0.5455], ["Ga", 0.5001, 0.8351, 0.5457], ["Ga", 0.498, 0.3297, 0.5469], ["Ga", 0.6695, 0.669, 0.5464], ["Ga", 0.8348, 0.0021, 0.5468], ["Ga", 0.6652, 0.1661, 0.5465], ["Ga", 0.834, 0.5003, 0.5468], ["Ga", 0.0, 0.834, 0.5462], ["Ga", 0.9985, 0.3333, 0.5468], ["N", 0.0, 0.5, 0.5325], ["N", 0.1667, 0.8333, 0.5325], ["N", 0.0, 0.0, 0.5325], ["N", 0.1667, 0.3333, 0.5325], ["N", 0.3333, 0.6667, 0.5325], ["N", 0.3333, 0.1667, 0.5325], ["N", 0.5, 0.5, 0.5325], ["N", 0.6667, 0.8333, 0.5325], ["N", 0.5, 0.0, 0.5325], ["N", 0.6667, 0.3333, 0.5325], ["N", 0.8333, 0.6667, 0.5325], ["N", 0.8333, 0.1667, 0.5325], ["Ga", 0.0, 0.5, 0.4905], ["Ga", 0.1667, 0.8333, 0.4905], ["Ga", 0.0, 0.0, 0.4905], ["Ga", 0.1667, 0.3333, 0.4905], ["Ga", 0.3333, 0.6667, 0.4905], ["Ga", 0.3333, 0.1667, 0.4905], ["Ga", 0.5, 0.5, 0.4905], ["Ga", 0.6667, 0.8333, 0.4905], ["Ga", 0.5, 0.0, 0.4905], ["Ga", 0.6667, 0.3333, 0.4905], ["Ga", 0.8333, 0.6667, 0.4905], ["Ga", 0.8333, 0.1667, 0.4905], ["N", 0.1667, 0.6667, 0.4768], ["N", 0.3333, 1.0, 0.4768], ["N", 0.1667, 0.1667, 0.4768], ["N", 0.3333, 0.5, 0.4768], ["N", 0.5, 0.8333, 0.4768], ["N", 0.5, 0.3333, 0.4768], ["N", 0.6667, 0.6667, 0.4768], ["N", 0.8333, 1.0, 0.4768], ["N", 0.6667, 0.1667, 0.4768], ["N", 0.8333, 0.5, 0.4768], ["N", 0.0, 0.8333, 0.4768], ["N", 1.0, 0.3333, 0.4768], ["Ga", 0.1667, 0.6667, 0.4348], ["Ga", 0.3333, 1.0, 0.4348], ["Ga", 0.1667, 0.1667, 0.4348], ["Ga", 0.3333, 0.5, 0.4348], ["Ga", 0.5, 0.8333, 0.4348], ["Ga", 0.5, 0.3333, 0.4348], ["Ga", 0.6667, 0.6667, 0.4348], ["Ga", 0.8333, 1.0, 0.4348], ["Ga", 0.6667, 0.1667, 0.4348], ["Ga", 0.8333, 0.5, 0.4348], ["Ga", 0.0, 0.8333, 0.4348], ["Ga", 1.0, 0.3333, 0.4348], ["N", 0.0, 0.5, 0.4211], ["N", 0.1667, 0.8333, 0.4211], ["N", 0.0, 0.0, 0.4211], ["N", 0.1667, 0.3333, 0.4211], ["N", 0.3333, 0.6667, 0.4211], ["N", 0.3333, 0.1667, 0.4211], ["N", 0.5, 0.5, 0.4211], ["N", 0.6667, 0.8333, 0.4211], ["N", 0.5, 0.0, 0.4211], ["N", 0.6667, 0.3333, 0.4211], ["N", 0.8333, 0.6667, 0.4211], ["N", 0.8333, 0.1667, 0.4211], ["Ga", 0.0, 0.5, 0.3791], ["Ga", 0.1667, 0.8333, 0.3791], ["Ga", 0.0, 0.0, 0.3791], ["Ga", 0.1667, 0.3333, 0.3791], ["Ga", 0.3333, 0.6667, 0.3791], ["Ga", 0.3333, 0.1667, 0.3791], ["Ga", 0.5, 0.5, 0.3791], ["Ga", 0.6667, 0.8333, 0.3791], ["Ga", 0.5, 0.0, 0.3791], ["Ga", 0.6667, 0.3333, 0.3791], ["Ga", 0.8333, 0.6667, 0.3791], ["Ga", 0.8333, 0.1667, 0.3791], ["N", 0.1667, 0.6667, 0.3653], ["N", 0.3333, 1.0, 0.3653], ["N", 0.1667, 0.1667, 0.3653], ["N", 0.3333, 0.5, 0.3653], ["N", 0.5, 0.8333, 0.3653], ["N", 0.5, 0.3333, 0.3653], ["N", 0.6667, 0.6667, 0.3653], ["N", 0.8333, 1.0, 0.3653], ["N", 0.6667, 0.1667, 0.3653], ["N", 0.8333, 0.5, 0.3653], ["N", 0.0, 0.8333, 0.3653], ["N", 1.0, 0.3333, 0.3653], ["H", 0.3333, 1.0, 0.3434], ["H", 0.1667, 0.1667, 0.3434], ["H", 0.3333, 0.5, 0.3434], ["H", 0.5, 0.8333, 0.3434], ["H", 0.6667, 0.6667, 0.3434], ["H", 0.6667, 0.1667, 0.3434], ["H", 0.8333, 0.5, 0.3434], ["H", 0.0, 0.8333, 0.3434], ["H", 1.0, 0.3333, 0.3434], ["Ga", 0.0032, 0.5021, 0.9965], ["Ga", 0.1781, 0.8353, 0.9974], ["Ga", 0.003, 0.0006, 0.002], ["Ga", 0.1713, 0.3387, 0.0012], ["Ga", 0.3391, 0.6657, 0.0024], ["Ga", 0.3276, 0.1607, 0.9987], ["Ga", 0.5013, 0.4946, 0.0015], ["Ga", 0.6671, 0.8291, 0.0007], ["Ga", 0.5048, 0.0001, 0.0039], ["Ga", 0.6675, 0.3313, 1.0], ["Ga", 0.836, 0.6679, 0.9961], ["Ga", 0.8403, 0.1615, 0.9989], ["N", 0.1691, 0.6649, 0.0126], ["N", 0.3358, 0.0002, 0.0145], ["N", 0.1673, 0.1703, 0.0149], ["N", 0.3412, 0.5033, 0.0156], ["N", 0.5027, 0.8294, 0.0155], ["N", 0.4992, 0.3246, 0.0139], ["N", 0.6712, 0.6618, 0.0136], ["N", 0.8306, 0.9977, 0.0151], ["N", 0.6761, 0.1692, 0.0129], ["N", 0.8374, 0.5025, 0.0114], ["N", 0.0063, 0.8289, 0.0121], ["N", 0.9989, 0.3346, 0.0127], ["Ga", 0.1661, 0.6665, 0.0551], ["Ga", 0.3323, 0.0002, 0.0558], ["Ga", 0.1671, 0.1674, 0.056], ["Ga", 0.3347, 0.5005, 0.0567], ["Ga", 0.5007, 0.8321, 0.0567], ["Ga", 0.4993, 0.3312, 0.0555], ["Ga", 0.668, 0.6659, 0.0554], ["Ga", 0.8326, 0.0002, 0.0562], ["Ga", 0.6692, 0.168, 0.0555], ["Ga", 0.8347, 0.5017, 0.0544], ["Ga", 0.0006, 0.8315, 0.0546], ["Ga", 0.9994, 0.3337, 0.055], ["N", 0.0, 0.5, 0.0694], ["N", 0.1667, 0.8333, 0.0694], ["N", 0.0, 0.0, 0.0694], ["N", 0.1667, 0.3333, 0.0694], ["N", 0.3333, 0.6667, 0.0694], ["N", 0.3333, 0.1667, 0.0694], ["N", 0.5, 0.5, 0.0694], ["N", 0.6667, 0.8333, 0.0694], ["N", 0.5, 0.0, 0.0694], ["N", 0.6667, 0.3333, 0.0694], ["N", 0.8333, 0.6667, 0.0694], ["N", 0.8333, 0.1667, 0.0694], ["Ga", 0.0, 0.5, 0.1114], ["Ga", 0.1667, 0.8333, 0.1114], ["Ga", 0.0, 0.0, 0.1114], ["Ga", 0.1667, 0.3333, 0.1114], ["Ga", 0.3333, 0.6667, 0.1114], ["Ga", 0.3333, 0.1667, 0.1114], ["Ga", 0.5, 0.5, 0.1114], ["Ga", 0.6667, 0.8333, 0.1114], ["Ga", 0.5, 0.0, 0.1114], ["Ga", 0.6667, 0.3333, 0.1114], ["Ga", 0.8333, 0.6667, 0.1114], ["Ga", 0.8333, 0.1667, 0.1114], ["N", 0.1667, 0.6667, 0.1252], ["N", 0.3333, 1.0, 0.1252], ["N", 0.1667, 0.1667, 0.1252], ["N", 0.3333, 0.5, 0.1252], ["N", 0.5, 0.8333, 0.1252], ["N", 0.5, 0.3333, 0.1252], ["N", 0.6667, 0.6667, 0.1252], ["N", 0.8333, 1.0, 0.1252], ["N", 0.6667, 0.1667, 0.1252], ["N", 0.8333, 0.5, 0.1252], ["N", 0.0, 0.8333, 0.1252], ["N", 1.0, 0.3333, 0.1252], ["Ga", 0.1667, 0.6667, 0.1672], ["Ga", 0.3333, 1.0, 0.1672], ["Ga", 0.1667, 0.1667, 0.1672], ["Ga", 0.3333, 0.5, 0.1672], ["Ga", 0.5, 0.8333, 0.1672], ["Ga", 0.5, 0.3333, 0.1672], ["Ga", 0.6667, 0.6667, 0.1672], ["Ga", 0.8333, 1.0, 0.1672], ["Ga", 0.6667, 0.1667, 0.1672], ["Ga", 0.8333, 0.5, 0.1672], ["Ga", 0.0, 0.8333, 0.1672], ["Ga", 1.0, 0.3333, 0.1672], ["N", 0.0, 0.5, 0.1809], ["N", 0.1667, 0.8333, 0.1809], ["N", 0.0, 0.0, 0.1809], ["N", 0.1667, 0.3333, 0.1809], ["N", 0.3333, 0.6667, 0.1809], ["N", 0.3333, 0.1667, 0.1809], ["N", 0.5, 0.5, 0.1809], ["N", 0.6667, 0.8333, 0.1809], ["N", 0.5, 0.0, 0.1809], ["N", 0.6667, 0.3333, 0.1809], ["N", 0.8333, 0.6667, 0.1809], ["N", 0.8333, 0.1667, 0.1809], ["Ga", 0.0, 0.5, 0.2229], ["Ga", 0.1667, 0.8333, 0.2229], ["Ga", 0.0, 0.0, 0.2229], ["Ga", 0.1667, 0.3333, 0.2229], ["Ga", 0.3333, 0.6667, 0.2229], ["Ga", 0.3333, 0.1667, 0.2229], ["Ga", 0.5, 0.5, 0.2229], ["Ga", 0.6667, 0.8333, 0.2229], ["Ga", 0.5, 0.0, 0.2229], ["Ga", 0.6667, 0.3333, 0.2229], ["Ga", 0.8333, 0.6667, 0.2229], ["Ga", 0.8333, 0.1667, 0.2229], ["N", 0.1667, 0.6667, 0.2366], ["N", 0.3333, 1.0, 0.2366], ["N", 0.1667, 0.1667, 0.2366], ["N", 0.3333, 0.5, 0.2366], ["N", 0.5, 0.8333, 0.2366], ["N", 0.5, 0.3333, 0.2366], ["N", 0.6667, 0.6667, 0.2366], ["N", 0.8333, 1.0, 0.2366], ["N", 0.6667, 0.1667, 0.2366], ["N", 0.8333, 0.5, 0.2366], ["N", 0.0, 0.8333, 0.2366], ["N", 1.0, 0.3333, 0.2366], ["H", 0.3333, 1.0, 0.2585], ["H", 0.1667, 0.1667, 0.2585], ["H", 0.3333, 0.5, 0.2585], ["H", 0.5, 0.8333, 0.2585], ["H", 0.6667, 0.6667, 0.2585], ["H", 0.6667, 0.1667, 0.2585], ["H", 0.8333, 0.5, 0.2585], ["H", 0.0, 0.8333, 0.2585], ["H", 1.0, 0.3333, 0.2585], ["N", 0.5881, 0.815, 0.7323], ["O", 0.8353, 0.8528, 0.7459], ["O", 0.6377, 0.6099, 0.7144], ["O", 0.2244, 0.5095, 0.9135], ["Hf", 0.8425, 0.3262, 0.9343], ["O", 0.9701, 0.6974, 0.7551], ["O", 0.3352, 0.0574, 0.9127], ["O", 0.1116, 0.2412, 0.8189], ["N", 0.9859, 0.4666, 0.6491], ["N", 0.2057, 0.3969, 0.9633], ["O", 0.8742, 0.1702, 0.954], ["Si", 0.7496, 0.1689, 0.7657], ["Si", 0.3116, 0.8043, 0.7908], ["O", 0.4881, 0.4495, 0.9631], ["Si", 0.2849, 0.1426, 0.711], ["N", 0.32, 0.0641, 0.6858], ["Hf", 0.6375, 0.4721, 0.9354], ["Si", 0.0983, 0.4026, 0.6648], ["N", 0.8302, 0.089, 0.8364], ["Si", 0.2216, 0.3864, 0.8349], ["O", 0.4677, 0.832, 0.783], ["Si", 0.2998, 0.9676, 0.6582], ["O", 0.8237, 0.2622, 0.7942], ["O", 0.2729, 0.5022, 0.8101], ["Si", 0.2227, 0.9905, 0.9392], ["O", 0.2154, 0.542, 0.6808], ["O", 0.5932, 0.0817, 0.8207], ["O", 0.793, 0.3233, 0.6906], ["N", 0.6105, 0.4032, 0.8601], ["O", 0.059, 0.7641, 0.815], ["O", 0.7901, 0.584, 0.8165], ["O", 0.7837, 0.8605, 0.6911], ["O", 0.152, 0.3385, 0.6407], ["O", 0.0416, 0.0507, 0.8545], ["N", 0.9578, 0.9764, 0.9643], ["N", 0.0234, 0.5107, 0.9524], ["O", 0.3538, 0.1308, 0.7413], ["Si", 0.1879, 0.5211, 0.9473], ["Si", 0.9804, 0.0831, 0.826], ["O", 0.4552, 0.8931, 0.9169], ["O", 0.6509, 0.2018, 0.9025], ["Si", 0.5224, 0.8924, 0.7107], ["N", 0.341, 0.334, 0.7107], ["O", 0.4329, 0.9385, 0.7294], ["Hf", 0.1312, 0.7486, 0.8512], ["N", 0.4546, 0.0096, 0.8689], ["O", 0.5617, 0.8554, 0.8436], ["O", 0.7444, 0.0225, 0.7717], ["N", 0.209, 0.99, 0.6309], ["Si", 0.3319, 0.0506, 0.878], ["Si", 0.7136, 0.3506, 0.8793], ["O", 0.3273, 0.6828, 0.9586], ["O", 0.6899, 0.3451, 0.9595], ["O", 0.1477, 0.3824, 0.76], ["O", 0.7808, 0.8403, 0.8614], ["Si", 0.8159, 0.8355, 0.9477], ["Si", 0.7141, 0.7821, 0.7209], ["Si", 0.9142, 0.3331, 0.7123], ["Hf", 0.2948, 0.3093, 0.9376], ["Si", 0.7623, 0.1932, 0.826], ["Hf", 0.958, 0.9079, 0.8837], ["Si", 0.2476, 0.5232, 0.7769], ["N", 0.7732, 0.1694, 0.6424], ["O", 0.6675, 0.7998, 0.9623], ["N", 0.2316, 0.8552, 0.9561], ["Hf", 0.1497, 0.2845, 0.7243], ["N", 0.9117, 0.6215, 0.6957], ["N", 0.8501, 0.9357, 0.9171], ["O", 0.7049, 0.3794, 0.6431], ["O", 0.9431, 0.7174, 0.8801], ["Hf", 0.725, 0.5405, 0.6735], ["O", 0.909, 0.6577, 0.6417], ["O", 0.6891, 0.0048, 0.8865], ["N", 0.9309, 0.953, 0.7993], ["O", 0.6573, 0.8916, 0.643], ["N", 0.4679, 0.9929, 0.643], ["Hf", 0.9117, 0.7448, 0.7919], ["Si", 0.5119, 0.4307, 0.7192], ["Si", 0.5613, 0.0243, 0.8961], ["O", 0.8524, 0.2231, 0.7382], ["O", 0.3497, 0.1922, 0.8659], ["Si", 0.4259, 0.0452, 0.752], ["O", 0.4016, 0.5872, 0.7616], ["Si", 0.3009, 0.6947, 0.666], ["N", 0.4641, 0.395, 0.9078], ["O", 0.0977, 0.6123, 0.8865], ["N", 0.8201, 0.6744, 0.9496], ["O", 0.3163, 0.9402, 0.7764], ["Si", 0.1035, 0.4661, 0.8889], ["O", 0.1225, 0.0985, 0.7206], ["O", 0.0026, 0.4897, 0.7263], ["O", 0.514, 0.9721, 0.9662], ["O", 0.7775, 0.4487, 0.7485], ["O", 0.6155, 0.3462, 0.7996], ["N", 0.3142, 0.8218, 0.8272], ["Si", 0.9182, 0.5734, 0.7319], ["O", 0.8991, 0.9086, 0.6386], ["Si", 0.7603, 0.8346, 0.657], ["N", 0.7959, 0.4629, 0.9081], ["Si", 0.5253, 0.7461, 0.7659], ["O", 0.0751, 0.8886, 0.9212], ["Si", 0.8105, 0.3251, 0.6561], ["O", 0.9595, 0.3398, 0.9012], ["N", 0.2773, 0.138, 0.9595], ["Si", 0.4787, 0.94, 0.8379], ["Si", 0.0163, 0.6477, 0.6652], ["O", 0.639, 0.0175, 0.6905], ["N", 0.5978, 0.1733, 0.7591], ["O", 0.5875, 0.3837, 0.6956], ["O", 0.6597, 0.7631, 0.7843], ["Hf", 0.9771, 0.6662, 0.9191], ["Si", 0.4469, 0.3599, 0.8719], ["O", 0.0987, 0.183, 0.9213], ["Si", 0.6999, 0.4251, 0.8284], ["N", 0.7821, 0.3365, 0.846], ["Si", 0.801, 0.9161, 0.776], ["O", 0.5317, 0.4005, 0.7524], ["O", 0.1389, 0.4289, 0.8582], ["Si", 0.6307, 0.3436, 0.7649], ["O", 0.2062, 0.6479, 0.7777], ["N", 0.1923, 0.7657, 0.6622], ["O", 0.6712, 0.6647, 0.6527], ["O", 0.3628, 0.6689, 0.6372], ["N", 0.0202, 0.2955, 0.693], ["O", 0.1805, 0.9265, 0.8679], ["Si", 0.9531, 0.0811, 0.938], ["O", 0.3617, 0.412, 0.8514], ["Si", 0.6255, 0.022, 0.6558], ["Si", 0.7183, 0.9412, 0.857], ["Si", 0.3848, 0.8543, 0.9486], ["O", 0.4254, 0.7782, 0.6878]]}, "definitions": "The barrier for holes is the channel's valence edge less the insulator's, and that for electrons is the insulator's conduction edge less the channel's. By our own rule, the glass's valence edge passes over one filled level for every 20 anions, which in oxides usually puts it 0.2 to 0.7 eV under the highest, and with nitrogen can put it further. Its conduction edge passes over up to as many empty levels that are spread over fewer than ten atoms.", "run_times": ["r²SCAN and HSE06 on the channel's crystal (4 atoms): 11 s on 16 vCPUs (Intel Xeon).", "melt, quench and vibrations of the glass with PET-MAD, 6 runs (115 atoms): 1,674 to 1,772 s each on 4 vCPUs (AMD EPYC).", "r²SCAN relaxation of the glass in the DFT code, 6 runs (115 atoms): 163 to 928 s each on 16 vCPUs (AMD EPYC, Intel Xeon).", "levels of the glass in the DFT code, once with HSE06 and twice with dielectric-dependent PBE0, 6 runs (115 atoms): 235 to 730 s each on 16 vCPUs (AMD EPYC, Intel Xeon).", "melt and quench of the insulator on the channel with PET-MAD, 10 runs (299 atoms): 1,340 to 2,861 s each on 16 vCPUs (AMD EPYC).", "r²SCAN relaxation of the stack in the DFT code, 10 runs (389 atoms): 364 to 1,131 s each on 16 vCPUs (AMD EPYC, Intel Xeon)."]}